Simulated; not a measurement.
{"film": "amorphous In–Ga–Zn oxide (In:Ga:Zn = 2:2:1)", "defect": "one added H", "method": "Plane-wave PAW DFT in VASP 6.6.1, with the potentials In_d, Ga_d_GW, Zn, O and H, at 450 eV, in a periodic amorphous cell of about 72 metal atoms, made self-consistent at the one k-point (¼, ¼, ¼). Each run begins with a rough one in PBEsol, which in a charged cell gives a BRMIX warning, as it starts from neutral atoms. Every run is a single point at a structure that r²SCAN relaxed in our DFT code, in a cell that a learned potential had quenched. A defect's structure is a minimum from a search about one site. It needn't be the lowest there, nor its charge the stable one. The cell has one defect for about 100 O, and a uniform background cancels any charge. Its O are matched to the perfect film's by the least movement, which also names any vacant site, and a distance from the defect is from the nearest of that site and its H. r²SCAN and LAK are meta-GGAs, and HSE06 is a screened hybrid. A quadrupole coupling, as NMR sees it, is C_Q = eQV_zz/h, where V_zz is the largest principal value in size of the electric field gradient at the nucleus, with the atoms at rest and no spin. η is that tensor's asymmetry, from 0 to 1, and near 1 the sign of C_Q means little. Q is 2.85783 for ²H, −25.58 for ¹⁷O, 772 for ¹¹⁵In, 107 for ⁷¹Ga and 122 for ⁶⁷Zn, in mb (Pyykkö, Mol. Phys. 116, 1328, 2018), the last good to 8%. The cores are frozen, so their polarisation is left out. The atoms described are any H, any hydroxyl's O, the nearest metal to any H on metal and, where electrons are trapped, the nearby metal or pair of metals whose spheres gain most s electrons in r²SCAN. Beside an H, those must also match the metals that hold the electrons in our DFT code. If that leaves no O or no metal, the most changed one is added, which is that within 4 Å whose 1s level the defect moves most, up or down. In, Ga and Zn count as bonded to O within 2.65, 2.35 and 2.5 Å, and to H within 2.45, 2.2 and 2.25, and H to O within 1.3.", "film's_making": "The film is modelled by 8 cubic, periodic and stoichiometric cells of 168 atoms, with no surface and no hydrogen of their own. A learned potential cooled each from a melt, at 10 K/ps from 1,900 to 700 K, at no pressure. r²SCAN relaxed the cells to zero pressure, though a cube keeps a shear stress of about 1 GPa, and aged them: it put a vacancy (neutral, and +2) or a proton at each O, or a hydride beside each metal atom, relaxed, undid that and relaxed again, and kept any form that was over 0.04 eV lower with no O–O or metal–metal bond. A wider search can still find lower ones. A sputtered or ALD film isn't made so, and its structure may differ.", "known_errors": "Against PySCF's r²SCAN with all electrons in 11 small molecules, the gradients at In, Ga and Zn were on average 10 to 12% too small with the usual potentials, and 2 to 4% with semicore ones, which free the next s and p shells. With either they were about 4% too small at O, and 3% too large at H. In four cells of amorphous InGaZnO₄, semicore potentials raised In's by 10%, Ga's by 9% and Zn's by 4%. No value here is corrected for that. In five defects' cells with the usual potentials, a cutoff of 600 eV or four k-points moved an element's in r²SCAN by under 1% on average. No larger cell was tried, and no second code has repeated a film.", "lab_check": "Against seven measured couplings of Zn, Ga and O in crystalline oxides and hydroxides, r²SCAN's median miss was 20%, which misses our bar of 15%, LAK's 20% and HSE06's 18%. r²SCAN's were 20 to 26% too small at three Ga, 43% at the one Zn, and up to 17% too large at three O. With semicore potentials, which we tried afterwards, its median miss was 18%. We found none at In or H, or in a film.", "series": "Quadrupole couplings: added H atoms in amorphous In–Ga–Zn oxide (In:Ga:Zn = 2:2:1)", "cell": {"name": "cell 5, site 90", "atoms_with_no_defect": "In28 Ga28 Zn14 O98", "side_Å": 12.82, "film's_density_g/cm³": 5.88}, "charge": "−1", "hydrogen_is": "H on metal", "atoms_within_4_Å_of_the_defect_or_described_below,_by_their_numbers_in_this_cell,_xyz_in_Å": "H 168: 0.00 0.00 0.00; Zn 62: 0.73 1.47 -0.07; In 12: -0.49 -0.62 1.76; O 145: 1.04 -1.97 1.39; O 80: -0.65 2.58 0.65; O 154: 0.54 -1.20 -2.41; O 102: -1.78 0.75 -2.02; O 130: 0.87 0.65 2.77; O 106: 0.80 2.09 -2.02; In 11: 2.71 -1.34 0.30; O 104: 2.59 1.63 0.45; O 90: -2.27 -1.88 1.05; O 76: -2.20 0.66 2.15; Zn 56: 1.58 0.29 -2.84; Zn 60: -1.28 -1.10 -2.80; O 156: 2.95 -0.29 -1.47; Ga 52: -2.45 2.15 0.81; Ga 36: -0.90 2.09 -2.81; Zn 61: -2.20 -2.96 -0.63; O 147: -3.67 0.85 0.00; Ga 29: -3.54 -0.51 1.35; Ga 40: 0.78 -3.72 0.75; O 81: -2.91 -1.70 -1.92; O 96: -0.46 -3.78 -0.79; Ga 45: -3.53 0.05 -1.73", "about_this_form": ["This form came from a search for H on metal, which usually isn't the lowest at this charge: in r²SCAN a hydroxyl beside a metal–metal bond is often lower.", "The film doesn't go back once this defect is undone, so its changes include a lasting rearrangement."], "nuclei": [{"nucleus": "²H of atom 168", "is": "an H on metal", "neighbours_(and_how_many_O_each_metal_has)": "Zn at 1.64 Å (3 O), In at 1.93 Å (5 O); nearest O at 2.63 and 2.75 Å", "C_Q_MHz": {"r²SCAN": 0.056, "LAK": 0.058, "HSE06": 0.058}, "η": {"r²SCAN": 0.42, "LAK": 0.42, "HSE06": 0.42}}, {"nucleus": "¹⁷O of atom 154", "is": "the most changed O within 4 Å", "neighbours_(and_how_many_O_each_metal_has)": "Zn at 1.86 Å (4 O), Zn at 1.86 Å (5 O), In at 2.07 Å (6 O)", "from_the_defect_Å": 2.75, "in_the_perfect_film": "Zn at 1.96 Å (4 O), Zn at 1.97 Å (4 O), In at 2.18 Å (6 O), In at 2.23 Å (5 O)", "moved_from_there_Å": 2.37, "in_the_perfect_film_in_r²SCAN": {"C_Q_MHz": -1.98, "η": 0.69}, "C_Q_MHz": {"r²SCAN": 4.4, "LAK": 4.04, "HSE06": 4.6}, "η": {"r²SCAN": 0.49, "LAK": 0.51, "HSE06": 0.51}}, {"nucleus": "⁶⁷Zn of atom 62", "is": "the nearest metal to an H on metal", "neighbours": "O at 1.92, 1.93 and 2.05 Å; H at 1.64 Å; nearest metal In at 3.03 Å", "from_the_defect_Å": 1.64, "in_the_perfect_film": "O at 1.90, 1.95, 1.97 and 2.02 Å; nearest metal In at 3.16 Å", "moved_from_there_Å": 0.14, "in_the_perfect_film_in_r²SCAN": {"C_Q_MHz": -13.8, "η": 0.52}, "C_Q_MHz": {"r²SCAN": 15.6, "LAK": 15.8, "HSE06": 16.3}, "η": {"r²SCAN": 0.87, "LAK": 0.86, "HSE06": 0.86}}], "other_atoms_within_4_Å": {"columns": "the atom (and its neighbours), its distance from the defect in Å, C_Q in MHz in the perfect film in r²SCAN, the same here in r²SCAN, LAK and HSE06, and η here in r²SCAN", "rows": ["In 12 (5 O and 1 H, was 6 O) 1.93 -131 -136 -134 -143 0.10", "O 145 (In2Ga) 2.63 -3.31 4.11 3.73 4.36 0.11", "O 80 (Ga2Zn) 2.74 5.81 5.55 5.21 5.74 0.43", "O 102 (Ga2Zn) 2.80 -4.21 -4.88 -4.64 -5.07 0.68", "O 130 (InGaZn) 2.97 3.91 3.88 3.65 4.05 0.58", "O 106 (InGaZn2) 3.01 2.56 2.82 2.66 2.94 0.44", "In 11 (5 O) 3.03 171 322 319 337 0.34", "O 104 (GaZn2) 3.09 2.89 3.74 3.47 3.89 0.49", "O 90 (In2GaZn) 3.13 2.35 -2.31 -2.26 -2.35 0.85", "O 76 (In2Ga2) 3.15 -2.05 -1.94 -1.82 -2.02 0.52", "Zn 56 (4 O) 3.26 -20.1 -26.9 -27.1 -28.0 0.43", "Zn 60 (5 O, was 4 O) 3.27 18.9 -27.0 -27.3 -28.2 0.19", "O 156 (InGaZn2) 3.31 -1.62 2.44 2.34 2.55 0.87", "Ga 52 (5 O) 3.36 12.2 13.4 13.7 14.0 0.68", "Ga 36 (4 O) 3.61 25.1 21.2 21.3 22.1 0.26", "Zn 61 (4 O) 3.74 -11.4 -19.9 -20.2 -20.6 0.92", "O 147 (Ga3) 3.77 4.83 4.88 4.59 5.06 0.46", "Ga 29 (5 O) 3.82 -10.8 -9.8 -9.8 -10.1 0.67", "Ga 40 (5 O) 3.87 27.4 27.2 27.3 27.9 0.29", "O 81 (InGaZn2, was GaZn2) 3.88 -3.48 -2.75 -2.67 -2.86 0.73", "O 96 (In2GaZn) 3.89 1.47 2.57 2.49 2.59 0.52", "Ga 45 (5 O) 3.93 8.1 -5.1 -5.1 -5.4 0.62"]}, "run_times": ["r²SCAN ground state, with core levels and field gradients, in VASP, 2 runs (168 to 169 atoms): 591 to 775 s each on 16 vCPUs (Intel Xeon).", "LAK ground state, with core levels and field gradients, in VASP (169 atoms): 673 s on 16 vCPUs (Intel Xeon).", "HSE06 ground state, with core levels and field gradients, in VASP (169 atoms): 3,349 s on 16 vCPUs (AMD EPYC)."]}